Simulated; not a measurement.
{"formula": "AgHg2GaS4", "space_group": "I-42m", "property": "point defect", "of": {"defect": "Ga vacancy"}, "method": {"name": "HSE06 supercell at one k-point, with the atoms held where r²SCAN left them after a search in PBEsol, and corrected for its size", "program": "VASP 6.6.1, with our DFT code for the band gap and the permittivities, and pydefect 0.10.1 for the correction", "known_error": "This sort of defect wasn't checked systematically, but donors' levels deeper than 0.1 eV were 0.3 eV from measured ones on average, and anion vacancies' 0.5 eV."}, "notes": ["Charges from +3 to −3 were calculated, in a supercell of 48 atoms whose images lie 10.8 Å apart. There, at one mean-value k-point, away from Γ, VASP relaxed 35 defect structures with PBEsol, and then, with r²SCAN, the best at each charge that the defect held. A relaxation stops, often at its first step in the second functional, once it is predicted to gain under 4 meV more in the first or 8 meV in the second, and that gain is counted. One that runs out of steps may have up to 50 meV left. The size correction (after Kumagai and Oba) uses a static permittivity of 13.5 to 19.1 by axis, from our DFT code's perturbation theory with r²SCAN. That functional gives this crystal a direct gap of only 0.53 eV, so the permittivity is a rough one, from a coarse k-mesh that avoids the points of high symmetry.", "VASP then ran HSE06 on seven of the defect's structures and on the perfect cell, with the atoms held. Those are the states that were stable in r²SCAN or might become so, and the hybrid hasn't tested any other charge. The valence-band top is the perfect cell's highest level, moved by r²SCAN's step from its k-point to the true top, and the gap of 1.2 eV is HSE06's by our DFT code. These values leave out spin–orbit coupling, which hardly changes the ground state's gap.", "Only the nearest neighbours are listed, so longer bonds may be left out.", "The remaining notes are on the crystal's structure and ground state.", "r²SCAN puts Cu's and Ag's filled d levels too high, so such a compound's gap is typically 0.6 to 1.1 eV too narrow, and can close."], "caution": "Some of these results are doubtful; see the notes after them.", "values": {"host_band_gap_eV": 1.19, "stable_charges": [3, 1, -1], "further_charges_may_be_stable": true, "transition_levels": [{"charges": "+3/+1", "above_valence_band_eV": 0.76, "below_conduction_band_eV": 0.43}, {"charges": "+1/-1", "above_valence_band_eV": 0.91, "below_conduction_band_eV": 0.28}]}, "structure": {"cell": {"a": 5.841, "c": 11.124}, "sites": [["Ag", "2a", 0, 0, 0], ["Hg", "4d", 0, 0.5, 0.25], ["Ga", "2b", 0, 0, 0.5], ["S", "8i", 0.2304, 0.2304, 0.3856]], "relaxed_in": "r²SCAN", "starting_structure": "a calculated one, made by putting other elements into a structure from the Materials Project or the Crystallography Open Database and relaxing it with the learned potential PET-OMat"}, "ground_state": {"method": "r²SCAN", "program": "our DFT code", "energy_above_hull_meV_per_atom": 18, "magnetic_order": "none"}, "notes_on_the_results": {"notes": ["As the Fermi level rises through the gap, the defect's charge goes from +3 to +1, then −1. (+3/+1) lies 0.76 eV above the valence-band top and 0.43 eV below the conduction-band bottom. It takes more than one electron at once (negative U), and there the charge +2 lies 0.24 eV higher. (+1/−1) lies 0.91 eV above the valence-band top and 0.28 eV below the conduction-band bottom. It takes more than one electron at once (negative U), and there the charge 0 lies 0.28 eV higher by a hydrogen-like estimate.", "Counting from the valence-band top, the study from r²SCAN's energies, in the same gap, has (+3/+1) at 0.58 eV; (+1/−1) at 0.81 eV; (−1/−3) at 1.12 eV.", "At a charge of −1, its 4 nearest S (at first 2.29 Å away) move by 0.1 to 0.5 Å inwards, and two S have formed a bond of 2.06 Å. At a charge of +1, one S atom nearby moves 2.1 Å, into the empty site, and then has 2 S at 2.07 to 2.10 Å. At a charge of +3, one S atom nearby moves 2.0 Å, into the empty site, and then has 2 S at 1.98 to 2.11 Å, while one other S atom moves 1.8 Å towards the site, and 4 atoms have between them formed 3 S–S bonds of 1.98 to 2.12 Å.", "At a charge of −1 at least one starting structure didn't settle, or rearranged the whole cell, and is left out. At a charge of −1 or above, the vacancy's holes can bond the anions around it in many ways. So further starting structures brought those anions together, or moved one towards the empty site. The most promising new structures, if any, were also relaxed in r²SCAN, and count where it finds them clearly lower. A still lower one isn't ruled out.", "The study in r²SCAN has these doubts, which the hybrid hasn't tested. With the Fermi level at the conduction-band bottom, Hg on Ga's site and a distant vacancy of Hg together cost 0.8 eV less, so there this vacancy may turn into such a pair."]}, "run_times": {"this_property": ["Our DFT code, HSE06 single point with band energies (8 atoms, 75 k-points, bands at 1 k-point): 32 s on 16 vCPUs (AMD EPYC).", "Our DFT code, r²SCAN single point with band energies (8 atoms, 5×5×5 k-mesh, bands at 4 k-points): 8 s on 4 vCPUs (AMD EPYC).", "Our DFT code, r²SCAN DFPT permittivity and Born charges with their ground state (8 atoms, 75 k-points): 8.0 min on 4 vCPUs (AMD EPYC).", "Our DFT code, r²SCAN DFPT Γ-point phonons with their ground state (8 atoms, 75 k-points): 7.8 min on 16 vCPUs (AMD EPYC).", "pydefect, finite-size charge corrections, 45 runs: 2 to 3 s each on 4 vCPUs, summing to 1.7 min.", "Its runs, timed or not, include those on the perfect crystal, and the semilocal search for the defect's structures."]}}